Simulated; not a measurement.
{"formula": "Bi", "space_group": "R-3m", "property": "dilute substitutional solute", "of": {"solute": "Ga"}, "method": {"name": "r²SCAN+rVV10 supercell, relaxed in a fixed cell and corrected for its strain", "program": "dft", "known_error": "In pure non-magnetic metals, plain r²SCAN missed 22 measured heats of solution by 0.13 eV on average and up to 0.5, 32 changes of volume by 0.6 Å³ and up to 3.8, with transition metals' the worst, and 18 bindings with a vacancy by 0.07 eV and up to 0.2, and all three heats at saturation were 0.3 to 0.7 eV too high."}, "notes": ["One atom of Ga took the place of one of Bi in a supercell of 50 atoms that repeats every 12.0 Å, and the atoms were relaxed in the fixed cell.", "No site between the atoms was calculated. Each relaxation kept its starting symmetry, so a lower form with less would have been missed. Zero-point motion and the entropy of vibrations are left out.", "The values leave out spin–orbit coupling."], "structure": {"cell": {"a": 4.52, "c": 12.042}, "sites": [["Bi", "6c", 0, 0, 0.2336]], "relaxed_in": "r²SCAN+rVV10", "starting_structure": "a measured one from the Crystallography Open Database"}, "values": {"replaces": "Bi", "heat_of_solution_from_its_element_eV": 0.65, "heat_of_solution_at_saturation_eV": 0.65, "change_of_volume_Å3_per_solute_atom": -15.8}, "ground_state": {"method": "r²SCAN+rVV10", "program": "dft", "energy_above_hull_meV_per_atom": 0, "magnetic_order": "none"}, "notes_on_the_results": {"notes": ["Its heat of solution is 0.65 eV, counted from α-Ga (space group Cmce). None of the compounds of Ga that were calculated would form first, so the heat at saturation is the same. The higher that is, the less dissolves.", "Relaxing moves the nearest atoms: 6 Bi by 0.16 Å inwards on average. By the cell's stress and the host's bulk modulus, each atom of Ga would shrink the crystal by 15.8 Å³, or 45% of a mean atom's volume. For the fixed cell's strain, 0.01 eV has been taken off its energy there. No moment was put on the solute."]}, "run_times": {"this_property": ["Choice of a supercell: 4 s on 16 vCPUs (AMD EPYC).", "r²SCAN+rVV10 single point, 3 runs (2 atoms, 3,125 k-points): 7 to 12 s each on 4 vCPUs (AMD EPYC), summing to 29 s.", "r²SCAN+rVV10 single point (50 atoms, 5×5×5 k-mesh): 1.9 min on 16 vCPUs (AMD EPYC).", "r²SCAN+rVV10 relaxation in a fixed cell, 2 runs (50 atoms, 3×3×3 k-mesh): 85 s (6 steps) and 1.9 min (5 steps) on 16 vCPUs (AMD EPYC).", "Together these used 86 vCPU-minutes.", "Its runs, timed or not, include those on the perfect crystal, but not any shared ones behind its elements' energies and its competing phases."]}}